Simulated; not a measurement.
{"title": "Further dissociation, on bare Ru(0001): first TiCl₄ dissociates at its bond to Cl; then the fragment gives Cl to the face; and in this step the fragment gives Cl to the face", "sort": "further dissociation", "process": "Steps of this sort occur in chemical vapour and atomic layer deposition. These molecules and this surface are one of many combinations that were calculated for comparison, and need not be a working process.", "equation": "TiCl₂* → TiCl* + Cl*", "notation": "A star marks what is bound to the surface.", "surface": "bare Ru(0001), carrying the product of TiCl₄ → TiCl₃* + Cl*, and then of TiCl₃* → TiCl₂* + Cl*. Its Ti atom is bonded to four Ru of the face's own", "molecules": ["TiCl₄, titanium tetrachloride"], "series": [{"series": "on several surfaces: first TiCl₄ dissociates at its bond to Cl; then the fragment gives Cl to the face; and in this step the fragment gives Cl to the face", "what_changes": "the surface", "here": "bare Ru(0001)"}, {"series": "on bare Ru(0001): TiCl₄ loses one Cl after another, the first as it arrives from the gas", "what_changes": "the number of ligands already lost", "here": 2}], "method": {"slab": "The slab was cut from the bulk crystal, with 4 atomic layers. The lowest 2 are held at the bulk's places. The cell has r²SCAN+rVV10's own lattice constants. For this record DFT relaxed all but the 32 held atoms of the slab's 69 (Ru₆₄TiCl₄), in a periodic cell of 10.79 by 10.79 Å at 120° (1.01 nm²) that is 22.5 Å high.", "dft": "Plane-wave PAW DFT in our DFT code, with a cutoff of 510 eV (around which the plane waves fade out), a 3×3 mesh of k-points shifted from Γ by 0.5 and 0.5 of a step, Gaussian smearing of 0.2 eV and a dipole correction. Structures were converged on r²SCAN+rVV10's own forces, to 0.03 eV/Å unless a doubt says otherwise, by our optimiser, in which a learned potential only chooses the next point. Each energy is then a single point with a search for lower electronic states, magnetic ones included. The values in rev-vdW-DF2 and RPBE are such single points on r²SCAN+rVV10's structures, and not those methods' own minima or saddles. RPBE has no dispersion term, so can put a state that dispersion binds, as it does a large adsorbed molecule, far too high.", "search": "Paths were searched with the potential PET-MAD (PET-MAD-S 1.6, learned from r²SCAN without spin), with D3(BJ) added. From 6 choices of reacting atoms it relaxed 204 poses with the bonds half made, tried to climb from 21 of them to saddles, and drove the bonds from 20 other starts, and found 28 paths, repeats included. The choices were of these sorts: towards a Ru atom bonded to one Cl, nine Ru and one Ti; towards a Ru atom bonded to nine Ru and one Ti; towards a Ru atom bonded to nine Ru. A second learned potential made 136 further searches for saddles. 10 of the lowest paths were then tried in DFT. The record gives one that runs downhill from the gas if there is one, and otherwise the lowest, preferring those without side reactions. Each saddle has a negative curvature in DFT, and was followed down on both sides. A lower path, or another reaction altogether, may exist.", "zero_point_terms": "They are harmonic, from the vibrations of 6 atoms at and around the reacting bonds, with all the others held. Each is for r²SCAN+rVV10's own states, and needn't suit a method whose value is between others.", "warnings": "The optimiser's points go through the program's interface for dynamics, which can warn of a trajectory's energy whenever the search jumps to an unrelated structure. A real change of electronic state at a given structure shows against its single point, and is then listed as a doubt."}, "known_errors": ["This sort of step hasn't been checked against measurements. Where 17 of our saddles' energies from the gas were set against experiments, mostly for small molecules on silicon and metals, r²SCAN+rVV10 was off by 0.38 eV on average (70% of their mean size), and too low in 16. On the same structures the error was 0.30 eV (55%) in rev-vdW-DF2, 0.28 eV (51%) in RPBE.", "In 97 random steps of this kind, searched with one potential, a second search with twice the tries found a path more than 0.1 eV lower, or one with no barrier, in 16, where barriers averaged 0.9 eV. Three slower ones hadn't ended, and neither search can find a mechanism that wasn't among its routes.", "On our structures, mostly of non-metals, VASP's single points repeated 133 of r²SCAN+rVV10's barriers to 0.008 eV on average (1% of their mean size), and 159 reaction energies to 0.012 eV (1%). A finer k-mesh moved such values by under 0.01 eV on average (under 1%), and by 0.17 eV at most.", "Energies are electronic ones, extrapolated to no smearing, with no zero-point, thermal or entropy terms and no spin–orbit coupling. They hold for this slab and coverage, and the slab's size wasn't varied for this case."], "reacting_bonds": {"site_and_mechanism": "towards a Ru atom bonded to nine Ru and one Ti (as the search began, since a pair that it drew together doesn't meet on the path)", "bonds_to_break": ["Ti65–Cl66"], "pairs_that_the_search_drew_together": ["Cl66–Ru50"]}, "outcome": "One saddle was found on the path.", "values": [{"quantity": "barrier", "definition": "The energy of the saddle less that of the surface before the step.", "eV": {"r²SCAN+rVV10": 0.73, "rev-vdW-DF2": 0.69, "RPBE": 0.77}, "agreement": "The slab's 2 methods with dispersion span 0.04 eV, or 5% of r²SCAN+rVV10's value.", "zero_point_term_to_add_eV": {"r²SCAN+rVV10": -0.01}}, {"quantity": "reverse barrier", "definition": "The energy of the saddle less that of the path's end.", "eV": {"r²SCAN+rVV10": 0.02, "rev-vdW-DF2": 0.02, "RPBE": -0.01}, "agreement": "The slab's 2 methods with dispersion span 0.00 eV.", "zero_point_term_to_add_eV": {"r²SCAN+rVV10": -0.01}}, {"quantity": "reaction energy", "definition": "The energy of the path's end less that of the surface before the step. It's negative where the step releases energy. The product is the minimum in which this path ends, and may not be the lowest.", "eV": {"r²SCAN+rVV10": 0.7, "rev-vdW-DF2": 0.67, "RPBE": 0.78}, "agreement": "The slab's 2 methods with dispersion agree on the sign, and span 0.03 eV, or 4% of r²SCAN+rVV10's value. RPBE, without dispersion, has the same sign as r²SCAN+rVV10.", "zero_point_term_to_add_eV": {"r²SCAN+rVV10": -0.01}}, {"quantity": "reaction energy to the lowest product found", "definition": "The same equation's energy, to the lowest product of a separate search over sites and conformers, which a learned potential proposed and DFT relaxed. No path to that product was calculated. This case's series take this value. Its route or site, before it relaxed: towards a Ru atom bonded to nine Ru and one Ti. In it Ti65 is bonded to Cl66, Ru50, Ru49 and Ru61; Cl68 is bonded to Ru59, Ru55 and Ru54.", "eV": {"r²SCAN+rVV10": 0.64, "rev-vdW-DF2": 0.59, "RPBE": 0.41}, "agreement": "The slab's 2 methods with dispersion agree on the sign, and span 0.05 eV, or 8% of r²SCAN+rVV10's value. RPBE, without dispersion, has the same sign as r²SCAN+rVV10."}], "rate_constants": {"about": "log₁₀ of rates in s⁻¹ over one saddle at one site, by harmonic transition-state theory. Each takes its method's energies, and r²SCAN+rVV10's quantum vibrations of the atoms that the zero-point terms cover, with those under 50 cm⁻¹ raised to that. The spread is that of the methods with dispersion. It isn't the whole error, since tunnelling, other paths, anharmonic motion and the other atoms' entropy are left out. None is given where a barrier is too low for the theory, or from a molecule that the method binds by under 3kT. They haven't been checked against measurements, and aren't rates of growth or etching.", "tables": [{"of": "From the surface before the step over the saddle.", "rates": [{"celsius": 100, "log10_per_second": {"r²SCAN+rVV10": 2.9, "rev-vdW-DF2": 3.4, "RPBE": 2.3}, "spread_in_decades": 0.5}, {"celsius": 200, "log10_per_second": {"r²SCAN+rVV10": 5.0, "rev-vdW-DF2": 5.4, "RPBE": 4.5}, "spread_in_decades": 0.4}, {"celsius": 300, "log10_per_second": {"r²SCAN+rVV10": 6.3, "rev-vdW-DF2": 6.6, "RPBE": 5.9}, "spread_in_decades": 0.3}, {"celsius": 400, "log10_per_second": {"r²SCAN+rVV10": 7.3, "rev-vdW-DF2": 7.5, "RPBE": 6.9}, "spread_in_decades": 0.2}]}]}, "states": {"about": "All of these are r²SCAN+rVV10's, unless a key names another method. An atom's number is its place in the cell, and a bonded neighbour is any atom within about 1.3 times the sum of the covalent radii, which at a saddle can be a mere contact. Energies count from the surface before the step, with any arriving gas far away. An imaginary wavenumber is from DFT's curvature along a direction that the optimiser's model gave, so its size is a lower limit. A d band's centre is taken from 10 eV below the Fermi level to 5 eV above. The dipole is the whole cell's, and is positive where its positive end is on top.", "in_order": [{"state": "the surface before the step", "is": "a minimum", "energy_eV": 0.0, "lengths_Å": {"Ti65–Cl66": 2.34, "Cl66–Ru50": 3.68}, "bonded_neighbours_Å": {"Ru50": "Ti65 2.39, 9 Ru at 2.58 to 2.85", "Ti65": "Cl68 2.33, Cl66 2.34, Ru54 2.36, Ru50 2.39, Ru55 2.97, Ru49 3.00", "Cl66": "Ti65 2.34, Ru49 2.52"}, "bader_charges_e": {"Ru50": -0.31, "Ti65": 1.49, "Cl66": -0.62}, "work_function_eV": 4.79, "d_band_centres_from_the_fermi_level_eV": {"Ru50": -1.71, "Ti65": 0.79}, "dipole_e_Å": 0.19}, {"state": "the path's start", "is": "a minimum", "energy_eV": 0.0, "lengths_Å": {"Ti65–Cl66": 2.34, "Cl66–Ru50": 3.68}}, {"state": "the saddle", "is": "a saddle", "energy_eV": 0.73, "lengths_Å": {"Ti65–Cl66": 3.34, "Cl66–Ru50": 3.98}, "imaginary_wavenumber_per_cm": 93, "bonded_neighbours_Å": {"Ru50": "Ti65 2.30, 9 Ru at 2.59 to 2.87", "Ti65": "Ru50 2.30, Ru54 2.34, Ru55 2.91, Ru49 2.99, Cl68 2.33", "Cl66": "Ru49 2.39, Ru64 2.66"}, "bader_charges_e": {"Ru50": -0.33, "Ti65": 1.37, "Cl66": -0.56}, "work_function_eV": 4.65, "dipole_e_Å": 0.27, "other_bonds_since_the_reactants": "Ru64–Cl66 formed"}, {"state": "the path's end", "is": "a minimum", "energy_eV": 0.7, "lengths_Å": {"Ti65–Cl66": 3.79, "Cl66–Ru50": 4.15}, "bonded_neighbours_Å": {"Ru50": "Ti65 2.31, 9 Ru at 2.59 to 2.87", "Ti65": "Ru54 2.31, Ru50 2.31, Ru55 2.76, Ru49 3.11, Cl68 2.33", "Cl66": "Ru49 2.43, Ru64 2.47"}, "bader_charges_e": {"Ru50": -0.34, "Ti65": 1.35, "Cl66": -0.53}, "work_function_eV": 4.61, "dipole_e_Å": 0.29, "other_bonds_since_the_reactants": "Ru64–Cl66 formed"}]}, "structures": {"about": "Positions in Å of the reacting groups and the atoms that hold them, with the vacuum along +z. The slab is periodic in its plane, so two bonded atoms may be printed a cell apart. The minima and saddles are r²SCAN+rVV10's.", "the path's start": "Ru49 1.35 0.77 12.36; Ru50 -0.07 3.11 12.33; Ru54 2.78 3.09 12.31; Ru55 1.37 5.45 12.38; Ru64 0.00 -1.59 12.29; Ti65 1.38 3.13 14.22; Cl66 1.37 0.89 14.89; Cl68 1.52 5.36 14.89", "the saddle": "Ru49 1.35 0.76 12.33; Ru50 -0.09 3.11 12.34; Ru54 2.79 3.07 12.34; Ru55 1.37 5.44 12.40; Ru64 0.03 -1.55 12.33; Ti65 1.32 3.13 14.16; Cl66 0.76 -0.14 14.47; Cl68 1.52 5.32 14.91", "the path's end": "Ru49 1.35 0.77 12.36; Ru50 -0.08 3.11 12.35; Ru54 2.79 3.07 12.33; Ru55 1.37 5.47 12.41; Ru64 0.02 -1.55 12.32; Ti65 1.37 3.32 14.14; Cl66 0.73 -0.41 14.40; Cl68 1.58 5.51 14.90"}, "run_times": ["search for the lowest product with the learned potential PET-MAD and D3(BJ), 3 runs (69 atoms): 140 to 398 s each on 16 vCPUs (AMD EPYC, Intel Xeon).", "first guesses at the step's saddles with the learned potential PET-MAD and D3(BJ), 3 runs (69 atoms): 220 to 295 s each on 16 vCPUs (AMD EPYC).", "relaxations with a learned potential, and not DFT, 3 runs (69 atoms): 13 to 33 s each on one shared H100.", "checks of the proposed structures with the learned potential PET-MAD and D3(BJ), 4 runs (69 atoms): 18 to 79 s each on 8 vCPUs (AMD EPYC, Intel Xeon).", "r²SCAN+rVV10 relaxation in our DFT code, with the learned potential PET-MAD choosing the steps, 15 runs (64 to 69 atoms): 63 to 421 s each on 16 vCPUs (AMD EPYC, Intel Xeon).", "r²SCAN+rVV10 single point in our DFT code, with a search for lower electronic states, 18 runs (64 to 69 atoms): 371 to 1,545 s each on 16 vCPUs (AMD EPYC, Intel Xeon).", "r²SCAN+rVV10 relaxation of a molecule in our DFT code, with the learned potential PET-MAD choosing the steps (5 atoms): 15 s on 8 vCPUs (AMD EPYC).", "r²SCAN+rVV10 single point of a molecule in our DFT code, with a search for lower electronic states (5 atoms): 28 s on 8 vCPUs (AMD EPYC).", "search for the step's paths with the learned potential PET-MAD and D3(BJ) (69 atoms): 2,221 s on 16 vCPUs (AMD EPYC).", "searches for saddles and their ends with a learned potential, and not DFT, 3 runs (69 atoms): 5 to 66 s each on one shared H100.", "turning groups about their bonds, with no energies: 2 s on 4 vCPUs (AMD EPYC).", "r²SCAN+rVV10 search for saddles and their ends in our DFT code, with the learned potential PET-MAD choosing the steps (69 atoms): 5,455 s on 16 vCPUs (Intel Xeon).", "rev-vdW-DF2 single point in our DFT code, with a search for lower electronic states, 2 runs (69 atoms): 512 to 684 s each on 16 vCPUs (Intel Xeon).", "RPBE single point in our DFT code, with a search for lower electronic states, 2 runs (69 atoms): 408 to 912 s each on 16 vCPUs (Intel Xeon).", "rev-vdW-DF2 single points on 2 structures in our DFT code, with a search for lower electronic states (69 atoms): 491 s on 16 vCPUs (AMD EPYC).", "RPBE single points on 2 structures in our DFT code, with a search for lower electronic states (69 atoms): 515 s on 16 vCPUs (AMD EPYC).", "r²SCAN+rVV10 force constants by finite differences in our DFT code, 3 runs (69 atoms): 911 to 1,611 s each on 16 vCPUs (AMD EPYC, Intel Xeon 6975P-C)."]}